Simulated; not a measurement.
{"material": "amorphous Sc₀.₈Si₀.₂O₁.₆ on GaN", "family": "amorphous insulators on GaN and silicon carbide", "design": {"channel": "GaN", "host": "Sc", "guest": "Si", "share": 0.2, "nitrogen": 0}, "what": "one cell of amorphous Sc₀.₈Si₀.₂O₁.₆", "formula": "Sc32O64Si8", "method": "Quenched from the melt with the learned potential PET-MAD, which also gave the vibrations, and relaxed with its cell in r²SCAN (our DFT code). The gap with vibrations is from one snapshot, so its difference from the gap at rest is noisy. A gap is at Γ. It passes over one filled level for every 20 anions, and up to as many empty ones that are spread over fewer than ten atoms. Our DFT code is version 0.2.0, and VASP is version 6.6.1, in our patched build r10. PET-MAD gives forces in two ways, as the gradient of its energy and by a quicker direct prediction, which needn't agree with it. This cell was quenched with the gradient, and the glasses in the method's own check against measurements with the direct forces. The optical permittivity is from r²SCAN in VASP.", "check_against_measurements": {"summary": "Barriers for holes were compared with 18 photoemission values from three groups, mostly of simple oxides on GaN. A change of insulator within one group's values was 0.63 eV off, against 1.03 eV for predicting no change, but among the metal oxides alone it was hardly better than predicting no change. Barriers for electrons failed the same check (1.6 eV off, no better than no change), and oxynitrides, the interface's own dipole and the other properties are unchecked.", "properties": {"barrier for holes": {"bar": "missed, with an error in a change of 0.63 eV, where 0.5 was allowed and predicting no change gives 1.03", "least_change_taken_as_resolved": "0.65 eV"}}, "failed": {"barrier for electrons": "an error in a change of 1.63 eV, against a bar of 0.50 and 1.60 for predicting no change"}}, "known_limit": "Against 12 measured cases on GaN and SiC, ten of this method's conduction edges were within about 0.8 eV, as often high as low. MgO's was about 3 eV too low, and that of an oxide of Al and Ti 1.5 eV too high. So a change in the barrier for electrons between insulators was no better than predicting none.", "caveats": ["By our own rule, a cell is partly crystallised if its cations' strongest Bragg peak is over half a perfect crystal's. Glassy ones have 0.15 to 0.4 of it, and some lie between.", "The hybrid's gaps of these glasses can miss those of real films by about 2 eV either way. Silica's is 9.9 eV against a measured 8.9 (Afanas'ev and Stesmans, 2000), and MgO's barriers on GaN are 2.3 eV for holes and 0.1 for electrons, against a measured 1.2 and 2.8 (Supardan and colleagues, 2019)."], "quench_ps": 13.8, "partly_crystallised": false, "density_g_cm3": 3.389, "optical_permittivity_zz": 3.687, "gap_ev": {"r2scan": 4.446, "hse06": 5.676, "dielectric_dependent_pbe0": 6.659, "dielectric_dependent_pbe0_with_vibrations": 6.483}, "cations": {"Sc": {"anions_around": 5.906, "median_bond_angstrom": 2.106}, "Si": {"anions_around": 4.0, "median_bond_angstrom": 1.629}}, "largest_force_left_ev_angstrom": 0.052, "structure_from_learned_potential": {"lattice_angstrom": [[10.95, 0.0, 0.0], [0.0, 10.95, 0.0], [0.0, 0.0, 10.95]], "sites_fractional": [["O", 0.9193, 0.4899, 0.4352], ["O", 0.744, 0.3724, 0.9511], ["Sc", 0.6547, 0.6752, 0.4378], ["O", 0.1733, 0.5234, 0.8569], ["Sc", 0.2612, 0.3338, 0.3169], ["Si", 0.0261, 0.2913, 0.2114], ["O", 0.9858, 0.3913, 0.9366], ["O", 0.5428, 0.7539, 0.0307], ["Si", 0.5444, 0.4718, 0.2634], ["O", 0.438, 0.1967, 0.0468], ["O", 0.4004, 0.5171, 0.9333], ["Si", 0.9887, 0.7473, 0.7633], ["Sc", 0.2356, 0.1699, 0.631], ["O", 0.6589, 0.5671, 0.846], ["O", 0.3708, 0.9744, 0.9751], ["Sc", 0.225, 0.935, 0.3663], ["Sc", 0.5031, 0.8808, 0.8891], ["O", 0.3428, 0.169, 0.3025], ["Sc", 0.7613, 0.3901, 0.486], ["O", 0.6289, 0.0007, 0.5987], ["Sc", 0.2852, 0.6563, 0.8224], ["Si", 0.3973, 0.4109, 0.826], ["Sc", 0.198, 0.9226, 0.8999], ["Sc", 0.0364, 0.3424, 0.5037], ["O", 0.7336, 0.1332, 0.0387], ["Sc", 0.3854, 0.7825, 0.5714], ["O", 0.0371, 0.9534, 0.0088], ["O", 0.9466, 0.6095, 0.8003], ["Si", 0.5649, 0.1128, 0.6748], ["O", 0.8747, 0.9759, 0.3865], ["O", 0.8174, 0.8761, 0.1235], ["Si", 0.1886, 0.6338, 0.2696], ["O", 0.5229, 0.3327, 0.8521], ["Sc", 0.6037, 0.2564, 0.0223], ["O", 0.8967, 0.847, 0.821], ["O", 0.5797, 0.0525, 0.355], ["Sc", 0.9273, 0.8434, 0.2751], ["Sc", 0.6893, 0.3841, 0.7666], ["O", 0.5036, 0.064, 0.8], ["O", 0.2671, 0.758, 0.2906], ["O", 0.9039, 0.128, 0.8702], ["Sc", 0.4883, 0.2113, 0.4149], ["Sc", 0.8485, 0.5385, 0.9475], ["O", 0.4798, 0.6432, 0.513], ["Sc", 0.0415, 0.4334, 0.7629], ["O", 0.6811, 0.2068, 0.6962], ["O", 0.738, 0.5997, 0.0944], ["Sc", 0.6844, 0.7628, 0.1603], ["O", 0.2955, 0.7648, 0.9637], ["O", 0.1058, 0.4964, 0.5956], ["O", 0.9698, 0.5842, 0.0776], ["O", 0.2965, 0.3044, 0.8011], ["Sc", 0.1187, 0.4945, 0.0277], ["Sc", 0.2994, 0.5082, 0.5415], ["O", 0.4947, 0.6002, 0.2029], ["O", 0.8631, 0.0202, 0.625], ["O", 0.5791, 0.3981, 0.1387], ["O", 0.1625, 0.0038, 0.2092], ["O", 0.0413, 0.6499, 0.2914], ["Sc", 0.7528, 0.0925, 0.4657], ["O", 0.0787, 0.262, 0.3446], ["O", 0.6609, 0.2538, 0.4236], ["O", 0.3988, 0.504, 0.7061], ["Sc", 0.3475, 0.0773, 0.1402], ["Sc", 0.5714, 0.5537, 0.0135], ["O", 0.3995, 0.9175, 0.4479], ["O", 0.6907, 0.737, 0.6056], ["O", 0.2033, 0.124, 0.0146], ["O", 0.2198, 0.5268, 0.3693], ["O", 0.2376, 0.6858, 0.5732], ["Sc", 0.0501, 0.6419, 0.4934], ["O", 0.8051, 0.712, 0.3137], ["Sc", 0.573, 0.618, 0.6904], ["Sc", 0.3753, 0.7391, 0.1283], ["O", 0.2409, 0.0476, 0.7709], ["Sc", 0.7528, 0.8849, 0.6961], ["O", 0.6529, 0.4748, 0.6078], ["Sc", 0.8777, 0.5495, 0.2392], ["O", 0.6811, 0.9125, 0.8623], ["O", 0.8778, 0.2376, 0.5072], ["O", 0.254, 0.3236, 0.5037], ["Sc", 0.8738, 0.2505, 0.9988], ["O", 0.4216, 0.9224, 0.2144], ["O", 0.9952, 0.1635, 0.1336], ["Sc", 0.8305, 0.9742, 0.9601], ["O", 0.4444, 0.7641, 0.7476], ["O", 0.446, 0.3948, 0.3456], ["O", 0.0722, 0.8391, 0.4039], ["O", 0.131, 0.7794, 0.7962], ["Si", 0.5032, 0.9288, 0.3395], ["O", 0.4512, 0.1716, 0.5937], ["O", 0.2355, 0.5968, 0.1356], ["Sc", 0.8912, 0.1912, 0.6987], ["O", 0.1483, 0.3568, 0.1553], ["O", 0.5933, 0.8119, 0.3295], ["Sc", 0.0024, 0.9494, 0.5289], ["O", 0.1636, 0.0384, 0.5139], ["O", 0.9726, 0.767, 0.6129], ["O", 0.0704, 0.2537, 0.6687], ["Si", 0.095, 0.0605, 0.0902], ["O", 0.6684, 0.5047, 0.3452], ["O", 0.9004, 0.3633, 0.1919], ["Sc", 0.3581, 0.1462, 0.8845], ["O", 0.8647, 0.3781, 0.7115]]}, "structure_after_r2scan": {"lattice_angstrom": [[10.975, -0.176, -0.151], [-0.176, 10.789, 0.018], [-0.151, 0.018, 11.126]], "sites_fractional": [["O", 0.9095, 0.49, 0.4363], ["O", 0.7509, 0.373, 0.9444], ["Sc", 0.6522, 0.6694, 0.4401], ["O", 0.1783, 0.5302, 0.8524], ["Sc", 0.2587, 0.3285, 0.3215], ["Si", 0.026, 0.2925, 0.2074], ["O", 0.9917, 0.3939, 0.9303], ["O", 0.5477, 0.7525, 0.0353], ["Si", 0.545, 0.4635, 0.2566], ["O", 0.4436, 0.2098, 0.0449], ["O", 0.4073, 0.5106, 0.9376], ["Si", 0.9854, 0.752, 0.7652], ["Sc", 0.2315, 0.178, 0.6373], ["O", 0.6604, 0.5682, 0.8469], ["O", 0.383, 0.9879, 0.9714], ["Sc", 0.2154, 0.9418, 0.3712], ["Sc", 0.5038, 0.8783, 0.8943], ["O", 0.3216, 0.1443, 0.305], ["Sc", 0.754, 0.3887, 0.4912], ["O", 0.6207, 0.9981, 0.5919], ["Sc", 0.2799, 0.6721, 0.8045], ["Si", 0.3994, 0.4127, 0.8264], ["Sc", 0.2014, 0.9342, 0.9105], ["Sc", 0.0304, 0.3438, 0.4999], ["O", 0.7368, 0.1341, 0.0344], ["Sc", 0.4017, 0.794, 0.5742], ["O", 0.0274, 0.9524, 0.0005], ["O", 0.9484, 0.6099, 0.8012], ["Si", 0.5633, 0.1111, 0.6681], ["O", 0.8746, 0.979, 0.3938], ["O", 0.8176, 0.884, 0.1287], ["Si", 0.1962, 0.6319, 0.274], ["O", 0.5214, 0.3255, 0.8459], ["Sc", 0.6143, 0.2619, 0.0197], ["O", 0.8896, 0.8446, 0.8205], ["O", 0.5771, 0.0518, 0.3416], ["Sc", 0.9325, 0.8611, 0.2792], ["Sc", 0.6898, 0.3848, 0.7638], ["O", 0.5075, 0.0585, 0.7918], ["O", 0.2642, 0.7662, 0.2901], ["O", 0.9001, 0.1275, 0.8648], ["Sc", 0.4805, 0.197, 0.4134], ["Sc", 0.8528, 0.5433, 0.9468], ["O", 0.4768, 0.6447, 0.515], ["Sc", 0.0417, 0.4398, 0.7587], ["O", 0.6815, 0.2065, 0.6922], ["O", 0.7474, 0.6054, 0.093], ["Sc", 0.6899, 0.7634, 0.1685], ["O", 0.3082, 0.7722, 0.9558], ["O", 0.1023, 0.5058, 0.5866], ["O", 0.9791, 0.5865, 0.0735], ["O", 0.2948, 0.3051, 0.7998], ["Sc", 0.1262, 0.4971, 0.0229], ["Sc", 0.2971, 0.5191, 0.5465], ["O", 0.4952, 0.5942, 0.2008], ["O", 0.8586, 0.0195, 0.6238], ["O", 0.5953, 0.402, 0.135], ["O", 0.0934, 0.9714, 0.2306], ["O", 0.0503, 0.6306, 0.2974], ["Sc", 0.7494, 0.09, 0.4653], ["O", 0.0717, 0.265, 0.3428], ["O", 0.6503, 0.2483, 0.4348], ["O", 0.4024, 0.5059, 0.7087], ["Sc", 0.3696, 0.0799, 0.1368], ["Sc", 0.575, 0.5607, 0.0126], ["O", 0.3984, 0.9192, 0.4363], ["O", 0.69, 0.7386, 0.6039], ["O", 0.2072, 0.0914, 0.052], ["O", 0.2461, 0.5258, 0.3668], ["O", 0.2562, 0.695, 0.605], ["Sc", 0.0214, 0.6422, 0.4881], ["O", 0.8121, 0.7107, 0.3151], ["Sc", 0.5734, 0.6187, 0.6923], ["Sc", 0.3768, 0.7344, 0.1249], ["O", 0.2401, 0.0576, 0.7817], ["Sc", 0.7471, 0.8869, 0.6987], ["O", 0.6512, 0.4778, 0.6086], ["Sc", 0.8837, 0.553, 0.2293], ["O", 0.6802, 0.9106, 0.8628], ["O", 0.8724, 0.2381, 0.5061], ["O", 0.2524, 0.326, 0.5056], ["Sc", 0.8802, 0.2506, 0.9912], ["O", 0.4296, 0.9132, 0.2017], ["O", 0.9953, 0.1639, 0.1278], ["Sc", 0.83, 0.9713, 0.9595], ["O", 0.4573, 0.7672, 0.7486], ["O", 0.4471, 0.3696, 0.3219], ["O", 0.0659, 0.8286, 0.4184], ["O", 0.1261, 0.7916, 0.8015], ["Si", 0.5014, 0.922, 0.3318], ["O", 0.4466, 0.1688, 0.5924], ["O", 0.2365, 0.6002, 0.1385], ["Sc", 0.8882, 0.1922, 0.6972], ["O", 0.1502, 0.3583, 0.1564], ["O", 0.5941, 0.8084, 0.3335], ["Sc", 0.9993, 0.9463, 0.5359], ["O", 0.1616, 0.0385, 0.5209], ["O", 0.9667, 0.7669, 0.6178], ["O", 0.0667, 0.2593, 0.6656], ["Si", 0.08, 0.0433, 0.1043], ["O", 0.6591, 0.4992, 0.3514], ["O", 0.9031, 0.3653, 0.1845], ["Sc", 0.3802, 0.1519, 0.8763], ["O", 0.8628, 0.3811, 0.7069]]}, "run_times": ["r²SCAN and HSE06 on the channel's crystal in our DFT code (4 atoms): 11 s on 16 vCPUs (Intel Xeon).", "melt and quench of the insulator on the channel with PET-MAD, 10 runs (294 atoms): 1,360 to 2,120 s each on 16 vCPUs (AMD EPYC).", "r²SCAN relaxation of the stack in our DFT code, 10 runs (384 atoms): 360 to 620 s each on 16 vCPUs (AMD EPYC).", "melt, quench and vibrations of the glass with PET-MAD, on its energy's gradient, 6 runs (104 atoms): 3,682 to 3,884 s each on 4 vCPUs (AMD EPYC).", "r²SCAN relaxation of the glass in our DFT code, 6 runs (104 atoms): 75 to 709 s each on 16 vCPUs (AMD EPYC, Intel Xeon).", "levels of the glass in our DFT code, once with HSE06 and twice with dielectric-dependent PBE0, 6 runs (104 atoms): 273 to 577 s each on 16 vCPUs (AMD EPYC, Intel Xeon)."]}